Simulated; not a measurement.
{"formula": "Ti4GaAl5", "space_group": "P4/m", "property": "Bader charges", "method": {"name": "r²SCAN, with Bader's analysis of the density", "program": "our DFT code", "known_error": "In our tests on over 100 crystals, our DFT code's and VASP's mean charges of an element differed by 0.01 e in the median, and by about 0.3 e at most, in perchlorates, where our DFT code's match a calculation with all the electrons."}, "notes": ["Sites are numbered by element in the order of the structure's list, and are given only where an element's atoms differ by 0.05 e or more.", "A Bader charge is not an oxidation state: in a salt it's usually smaller, and in an alloy it also counts how the atoms share the space.", "Our own script averages the atoms' charges, and gives any maximum of the density on a bond between two like atoms of a non-metal or metalloid to those atoms.", "Electrons between the atoms, as in an electride, count as an atom's unless the density has a maximum there."], "values": {"mean_charges_e": {"Ti": 0.85, "Ga": -1.25, "Al": -0.43}, "charges_of_unlike_sites_e": {"Al1": -0.35, "Al2": -0.45}, "mean_basin_volumes_Å3": {"Ti": 12.5, "Ga": 21.1, "Al": 17.3}}, "structure": {"cell": {"a": 6.281, "c": 3.994}, "sites": [["Ti", "4j", 0.1199, 0.3023, 0], ["Ga", "1b", 0, 0, 0.5], ["Al", "1c", 0.5, 0.5, 0], ["Al", "4k", 0.1907, 0.6008, 0.5]], "relaxed_in": "r²SCAN", "starting_structure": "a calculated one from the Open Quantum Materials Database"}, "ground_state": {"method": "r²SCAN", "program": "our DFT code", "energy_above_hull_meV_per_atom": 12, "magnetic_order": "none"}, "run_times": {"this_property": ["Our DFT code, r²SCAN single point with Bader charges (10 atoms, 576 k-points): 32 s on 4 vCPUs (AMD EPYC)."]}}